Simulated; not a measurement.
{"formula": "SrAlAs", "space_group": "Pnma", "property": "orbital make-up of the electronic states", "method": {"name": "r²SCAN+rVV10, with Löwdin's projections of the states", "program": "our DFT code", "known_error": "In our tests on 61 crystals, our DFT code and VASP agreed within 0.05 eV on a centre and 1 point on a share nine times in ten, but another choice of orbitals often changes a share by 10 to 60% of itself, and typically moves a centre by 0.1 eV, or by 0.3 for an early metal's d and 0.7 for a metal's p."}, "notes": ["Our DFT code projects the states on free atoms' orbitals, made orthogonal by Löwdin's method, and our own script averages over energy, so counts and shares are approximate.", "A shell's centre is the mean energy of the middle 80% of its filled states, over all its element's atoms, and its marks are the means around their 10% and 90% points. Its count includes its share of the bonds, so a formally empty shell has one too.", "Energies are from the Fermi level, and states are counted down to −17 eV. A shell may have gaps between its marks, so its centre is a mean and needn't be a level. Weight in a distant band can pull a mark far out, and the centre too.", "Densities of states are of both spins, and are converged to about 5%, except beside narrow peaks and in dips. Those at the Fermi level are averaged over about 0.1 eV, so beside a steep edge they take in its tail.", "The rest of the states lies in shells that aren't named, such as most elements' outer s, or in no orbital, as between the atoms. Most metals' empty p shells aren't projected on, so their neighbours' counts and shares take in part of that weight.", "The empty d shell of Sr is projected on for the shares, and not for the counts.", "The d shell of Sr is wide enough to take in part of the neighbours' states, so its weight at the Fermi level can be too high."], "caution": "The crystal's structure or ground state is in some doubt; see the notes after the results.", "structure": {"cell": {"a": 7.415, "b": 4.719, "c": 8.899}, "sites": [["Sr", "4c", 0.1288, 0.25, 0.1647], ["Al", "4c", 0.4915, 0.25, 0.924], ["As", "4c", 0.163, 0.25, 0.8207]], "relaxed_in": "r²SCAN+rVV10", "starting_structure": "a calculated one from the Alexandria database"}, "values": {"filled_shells": {"Al 3p": {"electrons_per_atom": 2.2, "centre_eV": null, "lower_mark_eV": null, "upper_mark_eV": -1.3}, "As 4s": {"electrons_per_atom": 1.6, "centre_eV": -11.3, "lower_mark_eV": -11.8, "upper_mark_eV": -8.0}, "As 4p": {"electrons_per_atom": 4.4, "centre_eV": -2.92, "lower_mark_eV": -5.3, "upper_mark_eV": -1.6}}, "states_at_the_fermi_level_per_eV_per_atom": 0.072, "mean_states_per_eV_per_atom_in_ranges_from_the_fermi_level": {"−1.5 to 0 eV": 0.16, "−0.3 to 0 eV": 0.1, "0 to 0.3 eV": 0.097, "0 to 1.5 eV": 0.4}, "shares_at_the_fermi_level_percent": {"Al 3p": 44, "Sr 4d": 25, "As 4p": 16, "As 4s": 3, "the rest": 11}, "states_at_the_fermi_level_per_eV_per_atom_of_its_element": {"Sr 4d": 0.054, "Al 3p": 0.095, "As 4s": 0.007, "As 4p": 0.035}}, "ground_state": {"method": "r²SCAN+rVV10", "program": "our DFT code", "energy_above_hull_meV_per_atom": 62, "magnetic_order": "none"}, "notes_on_the_results": {"notes": ["Part of Al 3p lies far down, among the s bands, which pull its lower mark down to −9.5 eV, and can pull its centre too, which comes out at −3.77 eV, so neither is given as a value.", "Within 1.5 eV of the Fermi level the density of states, per eV and atom and averaged over about 0.1 eV, is highest (0.58) at +1.20 eV. Within 1.5 eV of the Fermi level it is lowest (0.050) at +0.05 eV.", "The remaining notes are on the crystal's structure and ground state.", "The ground state's bands, in r²SCAN+rVV10, touch or overlap only slightly, and that functional can close a real gap."]}, "run_times": {"this_property": ["Our DFT code, r²SCAN+rVV10 single point with density of states, 2 runs (12 atoms, 160 k-points, 1,008-point k-mesh for the density of states): 34 to 51 s each on 16 vCPUs (Intel Xeon).", "Of these, the runs added for the analysis of the shells (methods run: r²SCAN+rVV10) used 9.1 vCPU-minutes.", "Of these, the runs added for the analysis of the Fermi level (methods run: r²SCAN+rVV10) used 14 vCPU-minutes.", "A calculation may also rest on runs that weren't added for it."]}}